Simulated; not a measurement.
{"material": "amorphous Cu₄₃B₃₀Ni₁₆Zr₁₁", "nominal_atomic_percent": {"B": 30.0, "Cu": 43.0, "Ni": 16.0, "Zr": 11.0}, "how_its_cells_were_made": "The learned potential PET-MAD-S 1.6 cooled 6 melts of about 100 atoms (starting temperature 2900 to 3200 K) at 81 to 87 K/ps, with its pressure corrected to DFT's, to 45% of their starting temperature, and then to 300 K in a few ps. VASP, in r²SCAN at one k-point, without spin, then relaxed each glass's atoms and volume at 0 K. So fast a quench leaves more disorder than a real glass has, and the composition may really crystallise or unmix.", "cell": "Number 2 of 6. One cell's values scatter about the glass's.", "atoms_in_the_cell": {"B": 30, "Cu": 44, "Ni": 16, "Zr": 11}, "structure": {"method": "A learned potential's quench, relaxed in r²SCAN by VASP.", "cubic_cell_side_angstrom": 10.325, "positions_angstrom": {"B": [[2.67, 2.49, 10.16], [7.68, 9.33, 2.25], [7.62, 2.54, 8.69], [4.79, 0.43, 0.95], [8.63, 0.26, 1.44], [6.44, 3.75, 8.57], [6.96, 9.64, 3.84], [6.78, 4.3, 5.43], [4.6, 9.34, 10.29], [5.38, 0.08, 4.31], [3.52, 4.09, 6.58], [2.71, 4.26, 5.1], [2.42, 8.08, 7.97], [10.31, 6.62, 6.41], [5.16, 1.89, 4.25], [1.47, 6.98, 7.07], [3.6, 9.03, 8.83], [8.34, 9.02, 5.11], [1.82, 7.9, 1.0], [10.05, 9.81, 4.96], [4.2, 1.12, 7.71], [0.3, 0.96, 4.1], [9.17, 6.32, 3.47], [0.71, 0.54, 8.53], [6.22, 6.41, 2.81], [6.47, 3.11, 4.21], [3.96, 9.24, 4.34], [3.35, 1.55, 1.23], [8.54, 8.9, 0.8], [9.61, 3.47, 0.93]], "Cu": [[7.77, 0.46, 8.52], [3.55, 2.91, 3.03], [1.8, 1.17, 2.75], [8.13, 4.13, 7.15], [1.52, 3.4, 1.5], [7.17, 9.09, 6.96], [0.42, 2.92, 9.64], [2.43, 10.13, 7.42], [2.56, 5.07, 3.19], [2.68, 7.84, 3.15], [0.15, 5.23, 0.28], [6.25, 4.22, 0.27], [5.54, 4.89, 7.01], [0.59, 1.16, 6.23], [4.86, 6.08, 1.34], [1.3, 0.97, 0.37], [7.86, 3.64, 1.95], [3.99, 3.73, 0.78], [9.42, 6.15, 8.41], [7.0, 5.86, 8.78], [4.29, 3.13, 8.3], [5.83, 7.68, 9.87], [4.68, 9.97, 6.33], [9.95, 4.5, 2.72], [8.02, 8.24, 9.1], [9.43, 2.06, 7.86], [1.7, 6.29, 5.01], [3.1, 8.16, 5.96], [4.58, 5.55, 9.29], [8.35, 1.87, 0.2], [9.67, 10.15, 9.89], [1.79, 9.69, 4.68], [2.38, 4.36, 9.28], [1.13, 3.11, 4.19], [5.54, 9.91, 8.53], [5.28, 7.47, 7.36], [1.51, 6.58, 9.11], [8.55, 0.53, 6.14], [2.46, 5.78, 0.96], [3.25, 6.0, 7.3], [2.08, 2.06, 8.15], [5.58, 4.25, 2.67], [0.64, 6.65, 2.4], [10.14, 7.71, 0.07]], "Ni": [[4.73, 3.72, 5.02], [3.64, 0.75, 9.59], [3.46, 7.65, 10.24], [9.97, 7.77, 4.62], [9.79, 1.91, 2.23], [8.68, 0.25, 3.69], [1.59, 9.14, 9.55], [7.65, 7.69, 3.58], [8.52, 4.1, 9.62], [4.03, 0.58, 2.95], [5.96, 1.87, 9.66], [6.77, 9.93, 0.4], [2.9, 9.63, 1.28], [9.7, 5.23, 5.06], [7.52, 5.24, 3.78], [5.89, 8.49, 5.06]], "Zr": [[10.22, 8.83, 7.27], [6.25, 1.98, 6.55], [7.82, 6.67, 6.13], [0.95, 4.32, 6.92], [0.2, 9.31, 2.32], [3.09, 1.72, 5.48], [5.3, 8.6, 2.27], [8.82, 2.82, 4.69], [4.71, 6.27, 4.65], [6.6, 1.35, 2.46], [7.99, 6.5, 1.14]]}}, "density": {"method": "The volume that VASP's r²SCAN gave after the learned potential's quench.", "known_error": "Against 31 measured amorphous metals it was 3% high on average, and its root-mean-square error in a change was 9%.", "g_per_cm3": 7.64}, "resistivity": {"method": "Calculated by the Kubo–Greenwood formula, in r²SCAN without spin, by our plane-wave PAW DFT code, at 500 eV on a shifted 3×3×3 mesh. The formula's delta function is broadened to a half-width of 0.1 eV at 1/e of its height. The conductivity is averaged over the axes. The structure is VASP's relaxed one, with no thermal motion, so the temperature enters only by the Fermi function. Spin–orbit coupling, localisation beyond the cell, and a real sample's impurities, voids and surfaces are left out.", "known_error": "It narrowly missed our bar on 93 measured amorphous metals with under 40% of Mn, Fe and Co. It was about 10% low on average, and the root-mean-square error of the logarithm was 26% (32% among films), against 53% for one constant. By a split made afterwards, the 71 that are based on transition metals give 21% against 28%, with 83% of clearly different pairs in the right order, where our bar is 85%. All ten that measure over 300 µΩ cm came out at 0.4 to 0.7 of that. Only one of the 93 held nitrogen, and none was a boride or phosphide of an early transition metal.", "cautions": ["Some of these results are doubtful; see the notes after them."], "at_300_k_microohm_cm": 163.0, "at_other_broadenings_microohm_cm": {"0.05 eV": 203.0, "0.2 eV": 155.0, "0.4 eV": 161.0}, "notes_on_the_results": {"cautions": ["In this cell, the program found no broadening at which the conductivity is level at 300 K.", "Halving or doubling the broadening changes it by over a fifth, so it isn't converged.", "Among the checked alloys that were calculated at 100 to 200 µΩ cm, one constant did as well as this method (22%), so a small difference from another such alloy may not be real."]}}, "density_of_states": {"method": "Our sums over the same levels, in r²SCAN without spin, by our plane-wave PAW DFT code, each broadened by exp(−x²/s²) with s = 0.15 eV, and counting both spins.", "known_error": "It wasn't checked against measurements. A measured Sommerfeld coefficient is larger than the bare one, by the electrons' coupling to vibrations and spins.", "at_the_fermi_level_per_ev_and_atom": 0.38}, "run_times": ["r²SCAN ground state and Kubo–Greenwood sums in our DFT code (101 atoms): 151 s on 16 vCPUs (AMD EPYC)."]}